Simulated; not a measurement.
{"formula": "SrZnOTe", "space_group": "Pnma", "property": "orbital make-up of the electronic states", "method": {"name": "r²SCAN, with Löwdin's projections of the states", "program": "our DFT code", "known_error": "In our tests on 61 crystals, our DFT code and VASP agreed within 0.05 eV on a centre and 1 point on a share nine times in ten, but another choice of orbitals often changes a share by 10 to 60% of itself, and typically moves a centre by 0.1 eV, or by 0.3 for an early metal's d and 0.7 for a metal's p."}, "notes": ["Our DFT code projects the states on free atoms' orbitals, made orthogonal by Löwdin's method, and our own script averages over energy, so counts and shares are approximate.", "A shell's centre is the mean energy of the middle 80% of its filled states, over all its element's atoms, and its marks are the means around their 10% and 90% points. Its count includes its share of the bonds, so a formally empty shell has one too.", "What a shell has below the lowest energy that is counted, as in the 2s bands of N, O and F, is left out, so its count can be short.", "In our tests against measurement (in arXiv:1505.05245 and arXiv:2007.11150), r²SCAN put the d states of Zn and Cd 1.6 to 3.2 eV too high.", "Energies are from the valence-band top, and states are counted down to −12 eV, or −17 for Zn 3d and Te 5s. A shell may have gaps between its marks, so its centre is a mean and needn't be a level. Weight in a distant band can pull a mark far out, and the centre too.", "The shares of the highest filled and the lowest empty state are means over any states that are degenerate with them. Those within 0.3 eV can differ, since a flatter band nearby can outweigh that state.", "The empty d shell of Sr is projected on for the shares, and not for the counts.", "The d shell of Sr is wide enough to take in part of the neighbours' states, so its weight in the filled states can be too high.", "These states are calculated without spin–orbit coupling, which would split Te 5p.", "The remaining notes are on the crystal's structure and ground state.", "The gap of an oxide of Zn, Cd, In or tetravalent Sn in r²SCAN is often half the real one.", "With spin–orbit coupling a gap in r²SCAN is usually too narrow, so it needn't be nearer the real one than the gap without."], "caution": "Some of these results are doubtful; see the notes after them.", "structure": {"cell": {"a": 6.432, "b": 4.286, "c": 13.772}, "sites": [["Sr", "4c", 0.2323, 0.25, 0.1108], ["Zn", "4c", 0.1388, 0.25, 0.802], ["O", "4c", 0.3312, 0.25, 0.6924], ["Te", "4c", 0.2353, 0.25, 0.4075]], "relaxed_in": "r²SCAN", "starting_structure": "a calculated one from the Open Quantum Materials Database"}, "values": {"filled_shells": {"Zn 3d": {"electrons_per_atom": 9.9, "centre_eV": -6.14, "lower_mark_eV": -6.6, "upper_mark_eV": -5.1}, "O 2p": {"electrons_per_atom": 5.4, "centre_eV": -2.75, "lower_mark_eV": -5.6, "upper_mark_eV": -1.1}, "Te 5s": {"electrons_per_atom": 1.9, "centre_eV": -10.33, "lower_mark_eV": -10.6, "upper_mark_eV": -8.8}, "Te 5p": {"electrons_per_atom": 5.3, "centre_eV": -1.59, "lower_mark_eV": -3.7, "upper_mark_eV": -0.7}}, "shares_within_0.3_eV_of_the_valence_band_top_percent": {"Te 5p": 78, "O 2p": 14, "Zn 3d": 3, "Sr 4d": 2, "the rest": 3}, "shares_within_0.3_eV_of_the_conduction_band_bottom_percent": {"Te 5s": 17, "Te 5p": 9, "Sr 4d": 4, "O 2p": 3, "the rest": 67}, "shares_of_the_highest_filled_state_percent": {"Te 5p": 82, "O 2p": 13, "Zn 3d": 3, "the rest": 2}, "shares_of_the_lowest_empty_state_percent": {"Te 5s": 19, "Te 5p": 5, "Sr 4d": 3, "O 2p": 2, "the rest": 70}}, "ground_state": {"method": "r²SCAN", "program": "our DFT code", "energy_above_hull_meV_per_atom": 47, "magnetic_order": "none"}, "notes_on_the_results": {"notes": ["The rest of the states lies in shells that aren't named, such as most elements' outer s, or in no orbital, as between the atoms. At the conduction-band bottom it is so large that the named shells are a poor description. Most metals' empty p shells aren't projected on, so their neighbours' counts and shares take in part of that weight.", "The remaining notes are on the crystal's structure and ground state.", "Another structure of this formula, one from OQMD in space group P6_3mc, lies 34 meV per atom below the crystal."]}, "run_times": {"this_property": ["Our DFT code, r²SCAN single point with density of states, 2 runs (16 atoms, 72 k-points, 468-point k-mesh for the density of states): 36 to 38 s each on 16 vCPUs (AMD EPYC).", "Of these, the runs added for the analysis of the shells (methods run: r²SCAN) used 9.6 vCPU-minutes.", "Of these, the runs added for the analysis of the band edges (methods run: r²SCAN) used 10 vCPU-minutes.", "A calculation may also rest on runs that weren't added for it."]}}